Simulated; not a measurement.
{"what": "Modifying a surface, as before an etch: added Cl, on a rearranged form of bare β-Si₃N₄(0001)", "coverage": "4 Cl atoms in the cell, which is 2.7 per nm², or 4/3 for each (1×1) cell of the unreconstructed face", "series": "The coverage changes, through 4, 6, 8, 14 and 18 in the cell.", "method": "Plane-wave PAW DFT in our DFT code, with a smooth cutoff centred on 570 eV, a Γ-centred 2×2 mesh, a dipole correction, and Gaussian smearing of 0.02 eV, extrapolated to zero. Slabs and gases were relaxed in r²SCAN+rVV10. RPBE, rev-vdW-DF2 and HSE06 are single points on the r²SCAN+rVV10 structures and lattice, and of those only rev-vdW-DF2 has dispersion. The cell keeps the untreated lattice, so a modified layer can be strained. Energies have no zero-point, thermal or spin–orbit terms, and none is a barrier. Each slab's energy had a search for lower electronic states, spin-polarised ones included (a lighter one in HSE06). Each gas is the lowest of a few shapes, in each functional's own lowest spin, which needn't be the measured ground state.", "starting_surface": "H₁₈N₆₀Si₄₅, over 149.9 Å². The slab was cut from the bulk crystal, with five atomic planes. Its lowest layers are held at the bulk's places, and their cut bonds are capped with H. Its top was annealed with the learned potential PET-MAD-S 1.6, and r²SCAN+rVV10 then chose among several forms. This is the cleaved face, whose threefold Si and twofold N atoms have states in the gap. The crystal's own narrow channels run straight through the slab, to its held back. All that, and any count in its name, describes the surface as it was first made. A further search with nothing added, on learned potentials and then in DFT, found a rearranged form, which is the start here. Its energy against the first, in eV a cell, is -1.51 in r²SCAN+rVV10, -1.93 in RPBE and -1.71 in rev-vdW-DF2. Back bonds broken: 3 Si–N. New ones: 9 Si–N. Pairs of tetrahedra that share an edge, which may be unusually reactive: 9, against 0 at first. Atoms other than H, N, O, S and halogens that lie over 1.2 Å from the first places that they best match: 3 Si (up to 2.2 Å). A real surface needn't have this form.", "search": "Basin hopping with short anneals, on the learned potentials PET-MAD-XS and PET-MAD-S (1.6), which have no spin, tried 4,110 structures, with the added atoms on the surface, in its bonds and beneath it. From the lowest, 200 more were tried on another learned potential. The lowest from a search that began on the surface as it was first made was a start and a candidate too. The lowest structures at a neighbouring coverage (after a further search) were also tried here, first on a learned potential. The surface's own atoms could move, but none was added or lost. A structure didn't count if a molecule had come off, if two like added atoms had bonded, if one lay among the held atoms, or if it stood over 6 Å above the starting top. DFT calculated 20 of them and relaxed 11, with PET-MAD-S choosing the optimiser's steps. The lowest in this cell needn't be the real surface's form, nor one that it can reach.", "known_errors": "This surface's values haven't been checked against measurements. On elemental metals, r²SCAN+rVV10 overbound 14 measured adatoms by a mean 12% of their bonds (0.41 eV), and RPBE erred by 5%. Against nine measured enthalpies of reactions among main-group gases, the bare electronic energies were off by a mean 2% (0.16 eV) in r²SCAN+rVV10, 8% in RPBE, 5% in rev-vdW-DF2 and 2% in HSE06. Against four of tungsten's fluorides, which also lack spin–orbit coupling, r²SCAN+rVV10 overbound by a mean 7% (0.9 eV). Removal energies haven't been checked against measurements, and aren't etch rates. They can jump by several eV between coverages, with how well the hole heals. Of about 1,600 whose remaining atoms another calculation also reached, a fifth were over 10% lower with the rest in its lowest known form. RPBE's removal energies can be far below the others'. In one test each on Si, TiN and HfO₂, relaxing the slabs in RPBE at its own volume raised them by 1, 5 and 19% (up to 0.65 eV), which closed under a fifth of that difference. A second search, twice as hard and from another seed, ended over 0.05 eV a cell above or below the first in 3 of 78 plain overlayers, and in 33 of 76 rebuilt layers. Those 33 differed by a median 3% of the mean reaction energy (0.04 eV), and four by over 10%. On the same structures and one k-point, VASP differed from our DFT code by a mean 0.7% in both 173 reaction energies (0.01 eV) and 100 removal energies (0.03 eV). Lower structures can still have been missed. A rebuilt layer's shift of levels depends on the structure that its search ended in, which all the methods share. In 76 such layers a second search moved it by a mean 22% (0.24 eV) in r²SCAN+rVV10, and by up to 2 eV, with a change of sign. It moved 78 plain overlayers' shifts by a mean 4%, and seven of those by 0.05 to 0.5 eV.", "lowest_structure_in_r²SCAN+rVV10": "Back bonds broken in the cell: 11. Added atoms that lie beneath a neighbour: 0. Atoms other than H, N, O, S and halogens that lie over 1.2 Å from the starting places that they best match: 3 Si (up to 2.7 Å). New bonds among the surface's own atoms: 5 Si–N and 1 N–N. These changes count from the rearranged start. Of the back bonds of the surface as it was first made it breaks fewer (2), so some may only undo that rearrangement.", "reaction_energies_eV (negative is downhill)": [{"reaction": "1/2 Cl₂(g) → Cl(surface)", "mean_from_the_starting_surface": {"r²SCAN+rVV10": -2.35, "RPBE": -1.7, "rev-vdW-DF2": -2.1, "HSE06": -2.05}, "methods_on_its_sign": "they agree"}, {"reaction": "Cl(g) → Cl(surface)", "mean_from_the_starting_surface": {"r²SCAN+rVV10": -3.66, "RPBE": -2.99, "rev-vdW-DF2": -3.52, "HSE06": -3.36}, "methods_on_its_sign": "they agree"}, {"reaction": "HCl(g) → Cl(surface) + 1/2 H₂(g)", "mean_from_the_starting_surface": {"r²SCAN+rVV10": -1.39, "RPBE": -0.79, "rev-vdW-DF2": -1.24, "HSE06": -1.07}, "methods_on_its_sign": "they agree"}], "the_modified_layer": {"about": "All in r²SCAN+rVV10, as means over each group. For the surface's own atoms, two numbers are the values before and after the modification. Bonds are judged by distance. A back bond joins two of the starting surface's atoms, other than H and terminal groups, and counts as broken once it's 25% longer or another atom has gone into it. ICOHP (more negative for a stronger covalent bond, and not a bond energy) and the bond order ICOBI come from our DFT code's own, still provisional projection, and compare only between bonds of the same elements. Bader's charges are left out where their basins are in doubt. Löwdin's depend on the projection, and show only trends.", "added_atoms": [{"atoms": "4 Cl, bonded to 1 Si", "height_over_those_Å": 1.76, "Bader_charge_e": -0.77, "Löwdin_charge_e": -0.18, "Cl–Si": {"length_Å": 2.033, "range_Å": [2.01, 2.09], "ICOHP_eV": -8.02, "ICOBI": 0.91}}], "lowest_and_highest_added_atom_over_the_starting_top_Å": [-0.07, 1.32], "mean_distance_to_the_nearest_like_added_atom_Å": {"Cl": 4.1}, "the_surface's_atoms": [{"atoms": "4 Si, bonded to 1 Cl of the added atoms", "rise_Å": 0.19, "Bader_charge_e": [3.11, 3.16], "change_of_Löwdin_charge_e": -0.06, "back_bonds_an_atom": {"before": 3.8, "kept": 2.5, "broken": 1.2, "new": {"N": 0.5}}, "kept_back_bonds": {"to": "N", "length_Å": [1.739, 1.735], "ICOHP_eV": [-8.23, -7.76], "ICOBI": [0.865, 0.774]}}], "broken_back_bonds_in_the_cell": 11}, "levels_eV": {"about": "The edges are the highest filled and lowest empty levels on the mesh, from the vacuum over the top face. The whole slab's are often states of its untreated back, so the upper half's take only levels with a third or more of their weight above about the starting slab's middle, and can jump by 1 eV or more as a level crosses that share. They are a thin slab's, which may be surface states, and aren't the bulk's ionisation energy or electron affinity.", "edges": {"r²SCAN+rVV10": {"before": {"whole_slab": [-6.38, -3.11], "upper_half": [-6.38, -3.11]}, "after": {"whole_slab": [-5.52, -3.9], "upper_half": [-5.52, -3.9]}}, "HSE06": {"before": {"whole_slab": [-6.97, -2.82], "upper_half": [-6.97, -2.82]}, "after": {"whole_slab": [-6.17, -3.59], "upper_half": [-6.17, -3.59]}}}, "rise_of_the_vacuum_level_over_the_held_atoms'_potential": {"r²SCAN+rVV10": 0.25, "RPBE": 0.24, "rev-vdW-DF2": 0.21, "HSE06": 0.26}}, "other_structures": {"others_that_r²SCAN+rVV10_relaxed_to_within_0.01_to_0.2_eV_a_cell": 0}, "structure": {"about": "Relaxed in r²SCAN+rVV10, in Cartesian Å, and without its 60 deepest atoms.", "cell": [[13.158, 0.0, 0.0], [-6.579, 11.395, 0.0], [0.0, 0.0, 27.0]], "added": ["Cl 1.96 1.28 10.81", "Cl 4.67 4.83 10.80", "Cl 6.56 1.77 10.76", "Cl 4.88 10.00 9.42"], "others": ["N 11.61 1.72 9.97", "N 8.76 0.10 9.28", "N -4.32 7.55 9.28", "N -0.68 2.27 9.26", "N 2.21 3.88 9.23", "Si 7.63 1.47 9.09", "Si 3.96 4.09 9.06", "Si 2.42 2.17 9.06", "N -1.91 6.17 9.04", "N 2.11 6.66 9.01", "N -0.17 10.03 8.99", "N -4.32 10.26 8.98", "Si 10.11 1.16 8.97", "N 6.41 6.39 8.97", "N 8.98 2.53 8.89", "N 4.15 2.40 8.85", "Si -2.65 7.58 8.81", "Si 7.98 6.14 8.81", "Si 1.37 5.25 8.79", "Si 7.95 8.96 8.79", "Si 1.42 10.06 8.77", "Si -1.14 10.01 7.63", "Si 2.64 7.43 7.63", "Si -1.47 5.40 7.62", "N 6.71 1.51 7.62", "Si 5.44 6.25 7.61", "N 1.92 1.35 7.61", "Si -3.94 11.13 7.60", "N 4.45 4.83 7.59", "Si 4.96 1.57 7.58", "N 4.37 7.61 7.58", "N -2.22 11.37 7.57", "Si 9.30 3.57 7.57", "N 8.57 5.15 7.57", "N -2.17 3.82 7.55", "N -2.20 8.61 7.55", "N 2.10 9.09 7.54", "N 0.23 5.07 7.54", "Si 5.10 9.13 7.53", "N 6.82 8.92 7.50", "Si -1.17 2.42 7.49", "N 10.91 1.08 7.46", "N -4.37 7.57 6.15", "N 2.23 3.80 6.15", "N 8.72 0.03 6.15", "Si 1.54 2.20 6.14", "Si 7.69 1.44 6.13", "Si 3.95 4.01 6.12", "N 4.64 10.03 6.12", "N 2.15 6.62 6.11", "N -1.92 6.22 6.11", "N -0.23 9.96 6.10", "N 8.73 2.82 6.10", "N 6.36 6.19 6.10", "Si 10.45 0.21 6.09", "N -0.18 2.39 6.09", "N 4.61 2.41 6.09", "Si 8.07 5.98 6.08", "Si -2.63 7.78 6.08", "N -4.42 10.38 6.08", "Si 1.18 5.18 6.08", "Si 1.49 9.82 6.07", "Si 7.76 8.97 6.05"]}, "run_times": ["r²SCAN+rVV10 relaxation of the starting surface in our DFT code, with other functionals' single points, 2 runs (123 atoms): 472 to 1,099 s each on 16 vCPUs (AMD EPYC, Intel Xeon).", "r²SCAN+rVV10 relaxations of a gas in our DFT code, with other functionals' single points, 4 runs (1 to 2 atoms): 29 to 291 s each on 8 vCPUs (AMD EPYC).", "relaxations with the treatment undone, on the learned potential PET-MAD-S (1.6): 60 s on 16 vCPUs (Intel Xeon).", "HSE06 single points in our DFT code, from r²SCAN+rVV10's states, 2 runs (123 to 127 atoms): 32 to 33 s each on one H100.", "basin hopping on the learned potentials PET-MAD-XS and PET-MAD-S (1.6), 4 runs (127 atoms): 1,077 to 1,382 s each on 16 vCPUs (Intel Xeon).", "random changes to structures, with no calculation: 11 s on 4 vCPUs (AMD EPYC).", "relaxations with a learned potential, and not DFT, 2 runs (127 atoms): 1 to 23 s each on one shared H100.", "r²SCAN+rVV10 relaxations of a coverage's candidates in our DFT code, with other functionals' single points (127 atoms): 2,494 s on 16 vCPUs (AMD EPYC).", "a look for atoms to remove, on the learned potential PET-MAD-S (1.6): 3 s on 16 vCPUs (Intel Xeon)."]}